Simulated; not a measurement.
{"material": "amorphous SiO₂/largely crystalline HfO₂ with an oxide layer of 50% Ba and 50% Bi", "family": "dipole layers between amorphous silica and largely crystalline hafnia", "design": {"dopant": "Ba", "codopant": "Bi", "share": 50}, "added_cations_1e14_per_cm2": {"Ba": 3.63, "Bi": 3.63}, "method": "Learned potentials made this structure. NEP89 quenched the two films, and PET-MAD relaxed them, and then, with every mass set to 25 u, melted the middle of the stack at 5000 K, held it at 3200 K for 4.5 ps, cooled it to 1400 K in 9 ps and then to 100 K, and relaxed it. r²SCAN at 500 eV (PAW, Γ point, dipole correction) then relaxed it for up to 12 steps, towards 0.12 eV/Å. Atoms tagged 0 stayed where the potentials put them, and those tagged 2 moved as one body. The undoped stacks' and crystalline oxides' values were calculated beforehand in the DFT code, with the same PAW files. A threshold shift is the vacuum step of a blank, which is the same stack with a layer of HfO₂, less this stack's.", "check_against_measurements": "This method missed its check: for six elements, differences between mean shifts were 0.32 V off, where 0.25 was allowed and predicting no change gives 0.44. That supports a large change's direction, and not its size. The other quantities are unchecked. No measured shift was compared for Ba. No measured shift was compared for Bi.", "limits": "There is no silicon channel, gate metal or fixed charge, and the layer was put at the interface by hand. The potentials have no explicit long-range electrostatics. PET-MAD's energies favour large dipoles more than r²SCAN's do, so it probably exaggerates differences between layers. The slab's free faces can set its gap. The melt's height is fixed by an assumed volume for each oxide, which the added thickness mostly repeats.", "note": "This is one small glass. Its step scatters from glass to glass by 0.6 to 1.2 V, depending on the layer, so only the mean of many is a prediction. A state's shares are as the DFT code divides it among the atoms, and another division would give other shares.", "zero_of_the_shifts": "The blank only adds HfO₂ to HfO₂, which should shift nothing, yet its vacuum step lies 0.26 ± 0.05 V from that of the stack with no layer, for an unknown cause. So the zero of these shifts is unsure by about that much, and those from the blank were mostly more negative than the measured ones.", "threshold_shift_of_all_cells_V": {"mean": -1.156, "standard_error": 0.077, "cells": 127, "mean_from_the_stack_with_no_layer": -0.893}, "r2SCAN": {"vacuum_step_hafnia_less_silica_eV": -0.285, "slab_gap_eV": 3.291, "highest_filled_state_shares": {"Si": 0.0, "O": 0.79, "Hf": 0.05, "Ba": 0.01, "Bi": 0.15}, "lowest_empty_state_shares": {"Si": 0.0, "O": 0.38, "Hf": 0.62, "Ba": 0.0, "Bi": 0.0}, "threshold_shift_V": -0.875, "largest_force_left_eV_per_angstrom": 0.114, "dopants": {"Ba": {"effective_coordination_number": 5.3, "oxygen_bond_angstrom": 2.67, "share_of_its_oxygens_on_Si": 0.31, "share_of_its_oxygens_on_Hf": 0.62}, "Bi": {"effective_coordination_number": 4.38, "oxygen_bond_angstrom": 2.225, "share_of_its_oxygens_on_Si": 0.06, "share_of_its_oxygens_on_Hf": 0.88}}, "Si_O_Si_bridges": 46, "oxygens_on_one_Si": 4, "O_O_bonds": 0}, "structure_from_the_learned_potentials": {"cell_angstrom": [10.5, 10.5, 30.0], "elements": "Si Si O O Si O Si O Si Si O O O O O O Si O O Si O O Si O O O O O Si O O O O Si O O Si Si O O Si O Si Si O O Si Si O O O O O O Si O O O O O O O Si O O Si O Si Si O O Si O O O O O O Hf O Hf O O O Hf O O O O O O O Hf O O Hf O O O Hf O Hf Hf Hf Hf O Hf O Hf Hf O Hf O O O O O Hf O O Hf Hf O O Hf Hf O O O O O O O O O Hf Hf O O O Hf O Hf Hf O O O O Ba O O Ba O Bi Ba Bi Bi O Bi O O Ba", "tags": "010100001110000111011110010011111110011000011100010101100011100111101110222111122111211111221222111121221221211221212112212121111211122211211112111111111111111111", "positions_angstrom": [[4.026, 0.804, 6.176], [9.004, 4.193, 10.776], [7.85, 9.579, 5.33], [7.702, 6.945, 9.755], [6.425, 9.243, 6.088], [7.815, 1.216, 8.544], [9.622, 6.257, 6.006], [5.628, 2.714, 8.824], [4.791, 7.389, 11.042], [2.821, 2.56, 10.66], [1.201, 5.396, 11.974], [0.784, 2.546, 5.485], [5.471, 4.987, 5.537], [0.204, 5.222, 5.305], [9.85, 6.064, 7.624], [5.157, 7.514, 9.452], [6.916, 2.069, 9.622], [1.935, 9.834, 9.494], [6.724, 6.075, 7.598], [6.334, 6.463, 9.066], [1.915, 2.902, 11.942], [3.525, 3.909, 10.134], [0.781, 3.907, 12.514], [9.876, 7.841, 5.658], [8.093, 5.905, 5.496], [4.346, 8.838, 11.504], [2.8, 4.302, 5.425], [1.184, 4.244, 7.498], [7.725, 6.868, 11.377], [6.431, 1.305, 10.99], [1.573, 6.095, 9.378], [2.04, 1.923, 9.409], [5.566, 2.645, 13.191], [4.748, 4.04, 9.092], [5.765, 5.101, 9.744], [3.598, 0.368, 7.71], [8.024, 10.09, 8.454], [1.932, 6.423, 10.936], [6.15, 6.939, 11.87], [4.524, 2.376, 6.02], [1.084, 0.961, 5.789], [5.212, 10.276, 5.704], [9.383, 9.387, 5.9], [8.802, 9.654, 11.507], [9.84, 3.393, 11.938], [3.973, 1.585, 11.137], [1.238, 4.073, 5.886], [2.177, 0.593, 8.498], [4.113, 4.438, 7.677], [4.774, 0.232, 13.115], [6.049, 7.687, 5.689], [3.531, 6.377, 11.288], [2.629, 0.649, 5.308], [8.096, 9.662, 10.013], [5.244, 1.498, 12.131], [6.734, 9.429, 7.69], [9.28, 9.691, 7.505], [1.032, 0.646, 7.376], [7.864, 3.256, 10.182], [0.8, 3.807, 14.104], [1.403, 7.904, 11.238], [10.432, 10.447, 5.207], [4.257, 4.004, 6.12], [8.343, 0.05, 12.726], [10.071, 4.527, 9.637], [1.362, 9.504, 10.978], [10.354, 9.985, 11.14], [0.467, 5.274, 8.518], [3.633, 9.607, 12.733], [8.628, 8.052, 11.98], [1.476, 1.205, 18.379], [6.55, 6.152, 6.003], [5.608, 9.75, 23.981], [8.074, 8.331, 22.638], [3.059, 9.874, 24.094], [4.087, 1.264, 18.294], [9.068, 1.548, 18.951], [0.258, 1.05, 22.043], [2.02, 8.476, 15.544], [0.082, 9.901, 24.137], [9.91, 1.327, 23.784], [8.326, 6.262, 16.743], [0.311, 8.198, 22.034], [5.509, 4.884, 21.998], [9.677, 4.664, 23.651], [2.924, 2.808, 16.329], [1.58, 6.471, 20.338], [1.636, 9.989, 20.367], [4.111, 4.519, 18.182], [0.293, 4.847, 21.982], [3.17, 6.531, 24.022], [8.098, 4.479, 22.467], [0.232, 1.088, 19.912], [0.674, 2.99, 23.931], [8.543, 6.357, 24.112], [6.83, 9.935, 22.411], [8.854, 9.963, 16.683], [7.146, 8.262, 18.536], [4.034, 2.946, 20.205], [2.947, 10.025, 18.516], [5.638, 1.275, 22.175], [5.313, 4.573, 19.912], [4.313, 8.213, 23.532], [2.003, 2.986, 22.405], [5.475, 8.304, 19.807], [2.826, 8.24, 22.118], [1.715, 9.937, 22.488], [6.862, 10.191, 20.373], [4.365, 1.027, 23.785], [7.776, 2.989, 18.047], [1.369, 4.464, 18.255], [9.735, 8.006, 23.689], [0.483, 6.416, 23.993], [4.33, 10.008, 20.099], [2.904, 4.778, 22.178], [8.98, 4.393, 19.133], [5.891, 1.717, 24.793], [5.391, 1.316, 19.916], [9.645, 9.702, 19.728], [8.761, 2.936, 24.493], [7.039, 6.305, 22.595], [0.273, 4.823, 19.852], [8.149, 0.847, 23.063], [1.113, 2.93, 20.432], [4.433, 4.914, 23.686], [7.972, 6.334, 18.797], [6.63, 2.959, 19.892], [9.846, 6.742, 19.279], [2.919, 6.677, 15.928], [3.589, 2.991, 23.856], [4.572, 6.508, 19.848], [5.55, 8.281, 21.89], [1.49, 8.509, 18.119], [5.662, 6.743, 23.969], [2.843, 1.122, 22.264], [1.796, 6.441, 22.424], [8.069, 10.16, 18.501], [6.621, 3.197, 16.208], [6.121, 4.27, 24.473], [4.231, 8.45, 18.156], [2.833, 2.978, 18.327], [7.073, 6.488, 20.564], [0.534, 8.236, 19.831], [6.95, 2.784, 23.553], [6.674, 1.08, 18.08], [9.232, 3.096, 16.599], [8.396, 4.925, 14.511], [2.793, 10.097, 16.442], [3.358, 4.57, 14.588], [0.222, 7.339, 15.566], [2.265, 10.239, 12.111], [4.953, 1.099, 15.884], [8.378, 5.413, 11.636], [3.024, 6.483, 18.162], [8.091, 2.392, 13.836], [6.724, 5.257, 15.766], [10.066, 5.074, 15.886], [0.539, 9.716, 14.697], [9.239, 8.727, 14.972], [3.28, 8.683, 13.978], [6.638, 4.91, 18.229], [0.704, 1.441, 15.9]]}, "structure_after_r2SCAN": {"cell_angstrom": [10.5, 10.5, 30.0], "elements": "Si Si O O Si O Si O Si Si O O O O O O Si O O Si O O Si O O O O O Si O O O O Si O O Si Si O O Si O Si Si O O Si Si O O O O O O Si O O O O O O O Si O O Si O Si Si O O Si O O O O O O Hf O Hf O O O Hf O O O O O O O Hf O O Hf O O O Hf O Hf Hf Hf Hf O Hf O Hf Hf O Hf O O O O O Hf O O Hf Hf O O Hf Hf O O O O O O O O O Hf Hf O O O Hf O Hf Hf O O O O Ba O O Ba O Bi Ba Bi Bi O Bi O O Ba", "tags": "010100001110000111011110010011111110011000011100010101100011100111101110222111122111211111221222111121221221211221212112212121111211122211211112111111111111111111", "positions_angstrom": [[4.026, 0.804, 6.176], [9.017, 4.201, 10.797], [7.85, 9.579, 5.33], [7.738, 6.94, 9.733], [6.425, 9.243, 6.088], [7.815, 1.216, 8.544], [9.622, 6.257, 6.006], [5.628, 2.714, 8.824], [4.813, 7.459, 10.962], [2.875, 2.571, 10.646], [1.251, 5.417, 11.917], [0.784, 2.546, 5.485], [5.471, 4.987, 5.537], [0.204, 5.222, 5.305], [9.85, 6.064, 7.624], [5.187, 7.513, 9.374], [6.934, 2.081, 9.613], [1.91, 9.85, 9.498], [6.724, 6.075, 7.598], [6.364, 6.454, 9.064], [1.924, 2.893, 11.888], [3.546, 3.94, 10.133], [0.853, 3.944, 12.483], [9.876, 7.841, 5.658], [8.093, 5.905, 5.496], [4.392, 8.944, 11.319], [2.8, 4.302, 5.425], [1.184, 4.244, 7.498], [7.745, 6.884, 11.354], [6.47, 1.269, 10.944], [1.581, 6.125, 9.337], [2.107, 1.932, 9.391], [5.722, 2.618, 13.191], [4.768, 4.051, 9.089], [5.796, 5.097, 9.746], [3.598, 0.368, 7.71], [8.024, 10.09, 8.454], [1.956, 6.465, 10.891], [6.16, 7.003, 11.809], [4.524, 2.376, 6.02], [1.084, 0.961, 5.789], [5.212, 10.276, 5.704], [9.383, 9.387, 5.9], [8.812, 9.653, 11.506], [9.89, 3.439, 11.956], [4.043, 1.652, 11.18], [1.238, 4.073, 5.886], [2.177, 0.593, 8.498], [4.113, 4.438, 7.677], [4.851, 0.215, 13.066], [6.049, 7.687, 5.689], [3.556, 6.453, 11.215], [2.629, 0.649, 5.308], [8.132, 9.646, 9.999], [5.346, 1.493, 12.125], [6.734, 9.429, 7.69], [9.28, 9.691, 7.505], [1.032, 0.646, 7.376], [7.897, 3.252, 10.183], [0.998, 3.838, 14.066], [1.39, 7.925, 11.219], [10.432, 10.447, 5.207], [4.257, 4.004, 6.12], [8.303, 0.026, 12.716], [10.082, 4.548, 9.654], [1.37, 9.527, 10.997], [10.369, 10.026, 11.188], [0.467, 5.274, 8.518], [3.723, 9.597, 12.64], [8.677, 8.044, 11.948], [1.956, 1.086, 18.202], [6.55, 6.152, 6.003], [6.13, 9.637, 23.817], [8.596, 8.218, 22.474], [3.581, 9.761, 23.93], [4.573, 1.151, 18.134], [9.55, 1.437, 18.847], [0.783, 0.946, 21.877], [2.396, 8.342, 15.482], [0.604, 9.789, 23.973], [10.432, 1.214, 23.62], [8.671, 6.332, 16.59], [0.826, 8.078, 21.861], [6.039, 4.762, 21.831], [10.199, 4.552, 23.487], [3.359, 2.671, 16.157], [2.074, 6.354, 20.176], [2.151, 9.865, 20.187], [4.609, 4.394, 17.996], [0.812, 4.726, 21.811], [3.692, 6.418, 23.858], [8.62, 4.366, 22.303], [0.736, 0.972, 19.754], [1.196, 2.877, 23.767], [9.065, 6.244, 23.948], [7.352, 9.822, 22.247], [9.315, 9.803, 16.587], [7.621, 8.175, 18.408], [4.52, 2.834, 20.051], [3.444, 9.915, 18.347], [6.16, 1.162, 22.011], [5.792, 4.449, 19.768], [4.835, 8.101, 23.368], [2.525, 2.873, 22.241], [5.965, 8.186, 19.655], [3.348, 8.128, 21.954], [2.237, 9.824, 22.324], [7.356, 10.083, 20.223], [4.887, 0.914, 23.621], [8.24, 2.849, 17.918], [1.854, 4.335, 18.078], [10.257, 7.893, 23.525], [1.005, 6.304, 23.829], [4.823, 9.9, 19.94], [3.426, 4.666, 22.014], [9.488, 4.305, 18.914], [6.413, 1.605, 24.629], [5.885, 1.197, 19.763], [10.159, 9.579, 19.573], [9.283, 2.824, 24.329], [7.561, 6.193, 22.431], [0.78, 4.711, 19.679], [8.671, 0.734, 22.899], [1.635, 2.817, 20.249], [4.955, 4.802, 23.522], [8.491, 6.26, 18.647], [7.118, 2.857, 19.755], [10.386, 6.635, 19.03], [3.389, 6.566, 15.779], [4.111, 2.878, 23.692], [5.078, 6.385, 19.706], [6.059, 8.176, 21.729], [1.969, 8.399, 17.91], [6.184, 6.63, 23.805], [3.365, 1.01, 22.1], [2.318, 6.328, 22.26], [8.557, 10.047, 18.402], [6.988, 3.094, 16.156], [6.643, 4.157, 24.309], [4.722, 8.326, 17.994], [3.31, 2.851, 18.156], [7.606, 6.415, 20.409], [1.044, 8.115, 19.658], [7.472, 2.671, 23.389], [7.158, 0.961, 17.956], [9.627, 2.864, 16.424], [8.707, 4.837, 14.508], [3.27, 9.987, 16.27], [3.679, 4.442, 14.414], [0.638, 7.134, 15.454], [2.321, 10.242, 12.104], [5.391, 0.966, 15.73], [8.356, 5.416, 11.64], [3.529, 6.348, 17.986], [8.347, 2.316, 13.918], [7.023, 5.184, 15.783], [10.39, 4.959, 15.858], [0.898, 9.544, 14.647], [9.614, 8.507, 14.94], [3.488, 8.537, 13.795], [7.137, 4.829, 18.085], [1.126, 1.306, 15.739]]}, "run_times": ["melt and quench of 2 cells with the learned potential PET-MAD, 64 runs (162 atoms): 2,281 to 5,493 s each on 4 vCPUs (AMD EPYC, Intel Xeon).", "r²SCAN relaxation, 128 runs (162 atoms): 98 to 1,058 s each on 16 vCPUs (AMD EPYC, Intel Xeon).", "HSE06 single point, 4 runs (162 atoms): 398 to 1,083 s each on 16 vCPUs (AMD EPYC, Intel Xeon)."]}